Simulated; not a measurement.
{"formula": "CuAuIn2S4", "space_group": "Fmm2", "property": "electric field gradients and quadrupole couplings", "method": {"name": "r²SCAN", "program": "dft", "known_error": "These runs use's own PAW data, which differ from the ground state's."}, "notes": ["The gradients are for atoms at rest. Vzz is the tensor's principal value of largest size. A coupling is the size of eQVzz/h, for the isotope's tabulated quadrupole moment Q (Stone, IAEA, INDC(NDS)-0833, 2021). A site's number counts its element's sites in the structure's order.", "Spin–orbit coupling is left out, which can move the gradients at and beside Au and In. In our tests it moved some heavy elements' by next to nothing, and Bi's in Bi₂Se₃ by over half.", "The remaining notes are on the crystal's structure and ground state.", "r²SCAN puts Cu's and Ag's filled d levels too high, so such a compound's gap is typically 0.6 to 1.1 eV too narrow, and can close."], "caution": "Some of these results are doubtful; see the notes after them.", "structure": {"cell": {"a": 7.994, "b": 7.987, "c": 11.441}, "sites": [["Cu", "4a", 0, 0, 0], ["Au", "4a", 0, 0, 0.4008], ["In", "8b", 0.25, 0.25, 0.2263], ["S", "8c", 0, 0.2469, 0.0972], ["S", "8d", 0.2151, 0, 0.8612]], "relaxed_in": "r²SCAN", "starting_structure": "a calculated one from the Alexandria database"}, "values": {"sites": {"Cu": {"Vzz_1e21_V_per_m2": 4.5, "asymmetry": 0.49, "isotope": "63Cu", "quadrupole_coupling_size_MHz": 23.9, "highest_NQR_line_MHz": 12.4}, "Au": {"Vzz_1e21_V_per_m2": -45.2, "asymmetry": 0.39, "Vzz_axis": "along a (towards a neighbouring S)", "isotope": "197Au", "quadrupole_coupling_size_MHz": 598, "highest_NQR_line_MHz": 307}, "In": {"Vzz_1e21_V_per_m2": -5.37, "asymmetry": 0.76, "isotope": "115In", "quadrupole_coupling_size_MHz": 100, "highest_NQR_line_MHz": 15.9}, "S1": {"Vzz_1e21_V_per_m2": -9.25, "asymmetry": 0.62, "isotope": "33S", "quadrupole_coupling_size_MHz": 15.5, "highest_NQR_line_MHz": 8.24}, "S2": {"Vzz_1e21_V_per_m2": 2.18, "asymmetry": 0.96, "isotope": "33S", "quadrupole_coupling_size_MHz": 3.67, "highest_NQR_line_MHz": 2.1}}}, "ground_state": {"method": "r²SCAN", "program": "dft", "energy_above_hull_meV_per_atom": 51, "magnetic_order": "none"}, "notes_on_the_results": {"notes": ["By Löwdin's projections in the DFT code, Au's d orbitals hold 9.69 electrons, and dxy + dx²−y² − (dxz + dyz)/2 − dz² is +0.20, with z along the axis of Vzz. These counts move charge from anions to cations, so they compare only between sites with like neighbours, and to about 0.03 electron. A positive imbalance makes Vzz more positive, but uneven p orbitals, which aren't counted, often outweigh it.", "The gradient at Au is less sure than the known error says. Those of linear gold(I) were 11 to 38% too small, and those of square-planar gold(III) up to 1.9 mm/s off, most of all where the measured one is near zero.", "Where the asymmetry is near 1, Vzz's sign and axis say little."]}, "run_times": {"this_property": ["r²SCAN single point with electric field gradients (8 atoms, 200 k-points): 34 s on 4 vCPUs (Intel Xeon).", "r²SCAN single point (8 atoms, 200 k-points): 21 s on 4 vCPUs (AMD EPYC).", "Together these used 3.7 vCPU-minutes."]}}